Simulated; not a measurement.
{"formula": "Pb(OH)Cl", "space_group": "Pnma", "property": "effective masses", "method": {"name": "r²SCAN without spin–orbit coupling or phonons, as the bare bands' conductivity masses, averaged over each edge's carriers at 300 K", "program": "The DFT code and BoltzTraP2 26.3.1", "known_error": "Without spin–orbit coupling, masses in compounds of Tl, Pb, Bi, Po or At can be far off, and in our tests on two lead chalcogenides were about four times the measured ones or more."}, "notes": ["A carrier's mass is the harmonic mean over directions.", "The distance to the next band is the least at one k-point, among the states within 0.1 eV of the edge.", "Spin–orbit coupling on its heavy atoms can change the masses markedly.", "Coordinates of k are in the reciprocal axes of the conventional cell.", "The remaining notes are on the crystal's structure and ground state.", "The gap in r²SCAN is typically 20 to 30% too narrow, by our tests.", "With spin–orbit coupling a gap in r²SCAN is usually too narrow, so it needn't be nearer the real one than the gap without."], "values": {"electron_mass_mₑ": 0.96, "electron_masses_by_direction_mₑ": {"along b": 0.53, "along a": 1.1, "along c": 3.0}, "electron_density_of_states_mass_mₑ": 1.9, "effective_density_of_conduction_states_at_300_K_per_cm3": 6.8e+19, "conduction_bottom_at": "near k = (0.33, 0, 0)", "distance_to_the_next_conduction_band_eV": 0.0, "hole_mass_mₑ": 1.6, "hole_masses_by_direction_mₑ": {"along b": 1.1, "along c": 2.0, "along a": 2.5}, "hole_density_of_states_mass_mₑ": 2.5, "effective_density_of_valence_states_at_300_K_per_cm3": 9.7e+19, "valence_top_at": "Γ", "distance_to_the_next_valence_band_eV": 0.04}, "structure": {"cell": {"a": 7.146, "b": 4.05, "c": 9.735}, "sites": [["Pb", "4c", 0.2056, 0.25, 0.0846], ["O", "4c", 0.3746, 0.25, 0.4594], ["H", "4c", 0.291, 0.25, 0.3814], ["Cl", "4c", 0.4371, 0.25, 0.8219]], "relaxed_in": "r²SCAN", "starting_structure": "a measured one from the Crystallography Open Database"}, "ground_state": {"method": "r²SCAN", "program": "dft", "energy_above_hull_meV_per_atom": 0, "magnetic_order": "none"}, "run_times": {"this_property": ["r²SCAN single point with band energies, 4 runs (16 atoms, 36 k-points): from 4 s (bands at 2 k-points) to 26 s (bands at 248 k-points) on 4 vCPUs, summing to 56 s.", "r²SCAN single point with band energies, 2 runs (16 atoms, 36 k-points): 3 s (bands at 220 k-points) and 3 s (bands at 320 k-points) on one H100 GPU.", "r²SCAN single point with band energies (16 atoms, 36 k-points, bands at 320 k-points): 11 s on 16 vCPUs (AMD EPYC).", "BoltzTraP2, band interpolation and Boltzmann transport (16 atoms, 7 bands, 701 irreducible k-points): 24 s on 4 vCPUs (AMD EPYC).", "Together these used 8.3 vCPU-minutes and 6 s of an H100."]}}